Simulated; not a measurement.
{"formula": "Ta2Ru3In", "space_group": "P4/mmm", "property": "magnetic moments under pressure", "method": {"name": "r²SCAN, from cells of slightly less and more volume with the shape and atoms relaxed, at 0 K", "program": "dft", "known_error": "In our tests of r²SCAN on three strongly magnetic metals, the net moment's fall with pressure was within 12% of the measured one in two of them, but three times too small in YFe₂, and in 29 crystals whose d ln m/d ln V was 1 or more, another meta-GGA found no magnetic order in half, and typically differed by a factor of two in the rest."}, "notes": ["The values leave out spin–orbit coupling.", "The remaining notes are on the crystal's structure and ground state.", "The magnetic orders were compared without spin–orbit coupling, which is strong on Ru, and can change which is lowest."], "caution": "The crystal's structure or ground state is in some doubt; see the notes after the results.", "values": {"log_moment_slope_with_log_volume": 3.61, "hydrostatic_bulk_modulus_GPa": 224}, "structure": {"cell": {"a": 3.179, "c": 9.483}, "sites": [["Ta", "2g", 0, 0, 0.1655], ["Ru", "1c", 0.5, 0.5, 0], ["Ru", "2h", 0.5, 0.5, 0.3189], ["In", "1b", 0, 0, 0.5]], "relaxed_in": "r²SCAN", "starting_structure": "a calculated one from the Alexandria database"}, "ground_state": {"method": "r²SCAN", "program": "dft", "energy_above_hull_meV_per_atom": 33, "magnetic_order": "ferromagnetic", "kind_of_order_is_decided_in_this_method": false}, "notes_on_the_results": {"notes": ["With 2% less and more volume (steps of 0.02 in ln V), and the shape and atoms relaxed, in the same magnetic order, the pressure changes by +4.71 and −4.23 GPa, which is a bulk modulus of 224 GPa. Each 1% of volume changes a by 0.31% and c by 0.38%.", "The integral of the spin density's size, which is 0.10 μB per atom, changes by −7.22% when squeezed and by +7.23% when stretched, so d ln m/d ln V is 3.61. The net moment changes by −0.022 and +0.025 μB per formula unit.", "The remaining notes are on the crystal's structure and ground state.", "The magnetic order is undecided, since the lowest states are too close to rank with confidence. DFT often gives a metal weak moments that the real one lacks, so this one's may not be real."]}, "run_times": {"this_property": ["r²SCAN relaxation in a fixed cell, 7 runs (6 atoms, 968 k-points, spin-polarised): from 12 s (2 steps) to 18 s (4 steps) on 16 vCPUs, summing to 1.7 min."]}}